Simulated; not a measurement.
{"title": "The residual resistivity of amorphous Ru54Al36O10", "composition, at.%": {"Ru": 54.3, "Al": 35.7, "O": 10.0}, "series": ["The residual resistivity of amorphous Ru–Al–O with Ru:Al about 3:2", "The residual resistivity of amorphous Ru–Al–O with about 10 at.% O"], "method": "The Kubo–Greenwood formula, summed by our own script on the levels and velocities of plane-wave PAW DFT in VASP 6.6.1, in r²SCAN, PBEsol and LDA, all on structures that PBEsol relaxed at 520 eV on 2×2×2 k-points. Each method has one self-consistent run on each cell, on 8 other inequivalent k-points, at 400 eV, with a Gaussian smearing of 0.1 eV and the PBE PAW datasets O, Al and Ru. The runs have no spin, and no moments were tried. A periodic cell conducts perfectly by itself, so each one's conductivity, as a mean over directions, was summed with an added scattering rate η of 0.1 to 0.5 eV (a Lorentzian's half width), and fitted to 1/(ρ + aη) + cη. The result is the cells' mean ρ, and the extrapolation is our own. The atoms are at rest, so it leaves out phonons, as well as grain boundaries, surfaces, spin–orbit coupling and localisation beyond the cell.", "structures found by": "Three glasses of 140 atoms in a cube were quenched on the learned potential PET-MAD-XS, which has no spin, with every mass set to 40 u. Each random packing was held at 4200 K for 4 ps, cooled to 1260 K at a fixed volume, in 20 ps, and then further at zero pressure. The learned potential PET-MAD relaxed its atoms, and PBEsol then relaxed those and its volume. That is a far faster quench than any real one, and a deposited film may be less dense, differently ordered, partly crystalline or of several phases.", "our tests": "We haven't tested the size of the glass's cell, or the speed of its quench.", "lab check": "This method missed its lab check on glasses. r²SCAN (or PBEsol, for one with moments) was off by a factor of 1.5 on average, where our limit for passing is 1.35, against the measured resistivities of 14 amorphous alloys of transition metals with Si, Al or N. It was too low for 12 of them, and sevenfold too low for the richest in Si. It also put two of Ti with Si in the wrong order, among three pairs that differ only in composition. All were of two elements, only one had N, and none had Cu, Ru, Rh, Ir, B, C, O or two transition metals.", "doubts": ["Some of these results are doubtful; see the notes after them."], "results": {"r²SCAN": {"the residual resistivity, in µΩ·cm": 209, "the same from each cell alone, µΩ·cm": [209, 210, 208], "the same from η of 0.2 to 0.6 eV, µΩ·cm": 205, "states at the Fermi level, per eV and atom": 0.63}, "PBEsol": {"the residual resistivity, in µΩ·cm": 198, "the same from each cell alone, µΩ·cm": [197, 200, 197], "the same from η of 0.2 to 0.6 eV, µΩ·cm": 195, "states at the Fermi level, per eV and atom": 0.68}, "LDA": {"the residual resistivity, in µΩ·cm": 197, "the same from each cell alone, µΩ·cm": [196, 199, 196], "the same from η of 0.2 to 0.6 eV, µΩ·cm": 193, "states at the Fermi level, per eV and atom": 0.68}}, "the methods' range, as % of their mean": 6, "the relaxed cells, in PBEsol": {"density, g/cm³": 8.03, "shortest and typical distance from an atom of the first element to the nearest of the second, Å": {"O–O": [2.31, 2.56], "O–Al": [1.72, 1.81], "O–Ru": [2.16, 3.3], "Al–Al": [2.51, 2.74], "Al–Ru": [2.35, 2.49], "Ru–Ru": [2.32, 2.52]}}, "the first cell": {"vectors, Å": [[12.359, 0.0, 0.0], [0.0, 12.359, 0.0], [0.0, 0.0, 12.359]], "atoms, Å": [["O", 10.93, 9.37, 9.07], ["O", 4.41, 8.43, 11.1], ["O", 9.49, 10.65, 7.24], ["O", 6.72, 10.32, 7.09], ["O", 7.88, 11.48, 9.02], ["O", 6.48, 7.8, 9.58], ["O", 4.78, 9.01, 8.46], ["O", 6.14, 8.93, 0.57], ["O", 10.52, 11.85, 9.36], ["O", 8.86, 9.62, 1.25], ["O", 7.98, 8.01, 11.5], ["O", 9.32, 10.3, 10.94], ["O", 8.34, 8.87, 8.49], ["O", 5.99, 10.41, 10.17], ["Al", 7.93, 11.81, 7.2], ["Al", 10.2, 10.45, 2.21], ["Al", 2.09, 1.06, 3.18], ["Al", 3.01, 8.95, 12.22], ["Al", 11.41, 7.88, 10.05], ["Al", 6.12, 3.03, 12.24], ["Al", 2.54, 5.21, 5.5], ["Al", 8.05, 7.05, 8.84], ["Al", 10.23, 3.47, 10.29], ["Al", 8.82, 3.65, 7.96], ["Al", 9.37, 10.35, 9.1], ["Al", 7.42, 12.15, 2.38], ["Al", 9.75, 2.92, 1.81], ["Al", 9.73, 12.04, 11.09], ["Al", 11.93, 2.12, 6.6], ["Al", 6.66, 7.45, 6.27], ["Al", 0.02, 8.77, 0.54], ["Al", 5.21, 10.43, 0.86], ["Al", 7.3, 8.99, 2.03], ["Al", 1.27, 5.18, 0.41], ["Al", 5.95, 2.54, 4.11], ["Al", 12.22, 7.76, 5.09], ["Al", 5.53, 11.07, 5.97], ["Al", 11.72, 4.17, 3.12], ["Al", 7.82, 10.16, 4.47], ["Al", 9.42, 8.89, 12.0], ["Al", 8.47, 6.35, 12.06], ["Al", 7.43, 4.67, 10.14], ["Al", 3.61, 6.16, 11.58], ["Al", 8.42, 5.5, 6.0], ["Al", 5.07, 7.34, 1.54], ["Al", 11.86, 8.65, 7.53], ["Al", 1.99, 10.77, 4.23], ["Al", 2.18, 7.78, 4.11], ["Al", 12.26, 5.18, 10.5], ["Al", 1.69, 10.7, 1.51], ["Al", 11.93, 11.89, 0.54], ["Al", 4.91, 3.87, 6.18], ["Al", 5.11, 7.12, 8.6], ["Al", 4.2, 9.92, 10.05], ["Al", 6.61, 9.56, 8.73], ["Al", 2.45, 6.81, 9.21], ["Al", 3.41, 3.16, 11.9], ["Al", 4.33, 0.28, 8.61], ["Al", 6.75, 12.05, 10.39], ["Al", 9.15, 8.89, 6.72], ["Al", 11.05, 11.37, 6.26], ["Al", 3.3, 9.56, 7.52], ["Al", 12.12, 10.93, 9.01], ["Al", 6.19, 7.88, 11.4], ["Ru", 10.72, 1.71, 11.96], ["Ru", 1.21, 10.44, 11.34], ["Ru", 10.38, 9.35, 4.44], ["Ru", 6.29, 5.48, 4.64], ["Ru", 10.41, 6.72, 6.75], ["Ru", 0.93, 0.5, 5.27], ["Ru", 8.56, 3.78, 12.18], ["Ru", 8.38, 7.67, 4.59], ["Ru", 3.24, 11.91, 6.36], ["Ru", 9.93, 5.76, 9.64], ["Ru", 11.21, 4.24, 7.82], ["Ru", 3.88, 9.38, 5.12], ["Ru", 6.37, 2.78, 8.44], ["Ru", 9.64, 11.91, 4.29], ["Ru", 4.47, 0.54, 4.22], ["Ru", 11.24, 1.7, 4.02], ["Ru", 9.82, 0.5, 1.84], ["Ru", 4.08, 6.19, 3.56], ["Ru", 3.76, 11.97, 2.04], ["Ru", 4.33, 2.16, 1.72], ["Ru", 11.24, 4.23, 0.28], ["Ru", 9.74, 5.48, 1.8], ["Ru", 8.39, 4.41, 3.59], ["Ru", 7.15, 0.39, 4.95], ["Ru", 5.96, 5.48, 12.33], ["Ru", 9.87, 7.89, 2.31], ["Ru", 3.55, 9.27, 2.57], ["Ru", 3.02, 2.02, 5.94], ["Ru", 1.48, 8.97, 9.18], ["Ru", 0.96, 10.54, 6.83], ["Ru", 5.97, 4.43, 2.29], ["Ru", 1.7, 5.29, 3.14], ["Ru", 1.46, 3.73, 7.37], ["Ru", 1.59, 1.02, 7.75], ["Ru", 5.65, 10.68, 3.41], ["Ru", 10.42, 6.18, 4.18], ["Ru", 12.17, 1.86, 1.66], ["Ru", 0.19, 6.3, 8.27], ["Ru", 0.29, 0.45, 10.69], ["Ru", 7.32, 2.33, 2.05], ["Ru", 3.71, 3.62, 3.77], ["Ru", 10.26, 1.56, 8.66], ["Ru", 10.17, 3.75, 5.42], ["Ru", 0.29, 9.11, 2.96], ["Ru", 0.06, 5.32, 5.79], ["Ru", 7.49, 3.05, 5.99], ["Ru", 1.26, 7.3, 11.26], ["Ru", 0.21, 2.61, 9.3], ["Ru", 9.53, 1.28, 6.31], ["Ru", 6.44, 5.21, 7.64], ["Ru", 3.68, 4.89, 1.43], ["Ru", 10.95, 6.9, 12.25], ["Ru", 5.37, 1.35, 6.63], ["Ru", 1.89, 7.6, 6.69], ["Ru", 8.11, 2.08, 9.98], ["Ru", 2.31, 11.41, 9.11], ["Ru", 2.33, 7.24, 1.54], ["Ru", 5.71, 0.48, 0.44], ["Ru", 1.91, 3.11, 1.87], ["Ru", 4.94, 4.46, 9.9], ["Ru", 3.67, 2.75, 8.35], ["Ru", 2.21, 4.35, 9.94], ["Ru", 4.29, 7.03, 5.91], ["Ru", 7.4, 6.47, 2.39], ["Ru", 7.99, 1.08, 12.25], ["Ru", 12.18, 11.85, 3.1], ["Ru", 12.09, 6.57, 2.17], ["Ru", 3.73, 11.93, 11.54], ["Ru", 2.47, 1.52, 10.23], ["Ru", 3.6, 5.31, 7.79], ["Ru", 8.83, 2.01, 4.03], ["Ru", 1.95, 0.77, 0.41], ["Ru", 5.11, 1.69, 10.48], ["Ru", 1.11, 3.12, 4.61], ["Ru", 0.77, 2.78, 11.75], ["Ru", 5.8, 8.12, 3.97]]}, "notes_on_the_results": {"doubts": ["Its elements have begun to part, on the scale of the whole cell, so the value may depend on the cell's size."]}, "run_times": ["melting and quenching, on the learned potential PET-MAD-XS, 3 runs (140 atoms): 931 to 1,014 s each on 4 vCPUs (Intel Xeon).", "relaxations with the learned potential PET-MAD, and not DFT, 3 runs (140 atoms): 31 to 56 s each on 4 vCPUs (AMD EPYC, Intel Xeon).", "PBEsol relaxation, in VASP, 7 runs (140 atoms): 309 to 2,811 s each on 32 vCPUs (AMD EPYC, Intel Xeon).", "r²SCAN single point with optical matrix elements, in VASP, 3 runs (140 atoms): 938 to 1,592 s each on 32 vCPUs (AMD EPYC, Intel Xeon).", "PBEsol single point with optical matrix elements, in VASP, 3 runs (140 atoms): 502 to 947 s each on 32 vCPUs (AMD EPYC, Intel Xeon).", "LDA single point with optical matrix elements, in VASP, 3 runs (140 atoms): 585 to 795 s each on 32 vCPUs (AMD EPYC)."]}